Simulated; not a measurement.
{"series": "Responses to fields and strains: ZrO2 with 2 Ga on cation sites and 2 X on cation sites, in a cell of 32 formula units, stress-free", "what_changes": "the element X", "about": "These values are gathered from the members' own records, and the series may have further members that aren't given here. A pair of members is compared in the methods that have both. The methods disagree on it if two put it in opposite orders, each by more than any stated margin, and it's otherwise too close to tell if one is within that margin. Signs are counted likewise. A percentage is null where the mean size is within the margin. Agreement between methods doesn't show that they're right.", "quantities": [{"quantity": "the polar phase's mean static permittivity", "methods_and_checks": ["DFT, for one domain at 0 K, from structures that the learned potential PET-MAD proposed. Each functional has its own relaxations. Against measurements, the static permittivity of stress-free cells in r²SCAN+rVV10 had errors of −31 to +145% (8 values) in HfO2 and its alloys and −11 to +27% (6 values) in ZrO2 and its alloys."], "members": [{"member": "Nb", "r²SCAN+rVV10": 26.5, "r²SCAN": 27.8, "PBEsol": 27.8, "LDA": 25.8, "HSE06": 27.1}, {"member": "Ta", "r²SCAN+rVV10": 26.0, "r²SCAN": 27.3, "PBEsol": 27.3, "LDA": 25.4, "HSE06": 26.4}, {"member": "V", "note": "No value in r²SCAN+rVV10. It relaxed to a structure nearer to the tetragonal phase."}], "agreement": {"margin": 0.3, "all methods": {"on_each_member's_sign": {"agree": 2, "disagree": 0}, "on_each_pair's_order": {"agree": 1, "disagree": 0}}, "r²SCAN against r²SCAN+rVV10": {"on_each_member's_sign": {"agree": 2, "disagree": 0}, "on_each_pair's_order": {"agree": 1, "disagree": 0}, "mean_difference": 1.3, "mean_absolute_difference_as_percent_of_the_mean_size": 5.0, "mean_absolute_difference_in_changes_between_members_as_percent_of_their_mean_size": 0.0}, "PBEsol against r²SCAN+rVV10": {"on_each_member's_sign": {"agree": 2, "disagree": 0}, "on_each_pair's_order": {"agree": 1, "disagree": 0}, "mean_difference": 1.3, "mean_absolute_difference_as_percent_of_the_mean_size": 5.0, "mean_absolute_difference_in_changes_between_members_as_percent_of_their_mean_size": 0.0}, "LDA against r²SCAN+rVV10": {"on_each_member's_sign": {"agree": 2, "disagree": 0}, "on_each_pair's_order": {"agree": 1, "disagree": 0}, "mean_difference": -0.65, "mean_absolute_difference_as_percent_of_the_mean_size": 2.5, "mean_absolute_difference_in_changes_between_members_as_percent_of_their_mean_size": 20.0}, "HSE06 against r²SCAN+rVV10": {"on_each_member's_sign": {"agree": 2, "disagree": 0}, "on_each_pair's_order": {"agree": 1, "disagree": 0}, "mean_difference": 0.5, "mean_absolute_difference_as_percent_of_the_mean_size": 1.9, "mean_absolute_difference_in_changes_between_members_as_percent_of_their_mean_size": 40.0}}}, {"quantity": "the polar phase's e33, in C/m²", "methods_and_checks": ["DFT, for one domain at 0 K, from structures that the learned potential PET-MAD proposed. Each functional has its own relaxations. Signs are for an axis along the polarisation, as counted from the fluorite structure. This quantity wasn't checked against measurements in HfO2 or ZrO2."], "members": [{"member": "Nb", "r²SCAN+rVV10": -1.87, "r²SCAN": -1.78, "PBEsol": -1.73, "LDA": -1.92, "HSE06": -1.77}, {"member": "Ta", "r²SCAN+rVV10": -1.88, "r²SCAN": -1.81, "PBEsol": -1.74, "LDA": -1.91, "HSE06": -1.78}, {"member": "V", "note": "No value in r²SCAN+rVV10. It relaxed to a structure nearer to the tetragonal phase."}], "agreement": {"margin": 0.015, "all methods": {"on_each_member's_sign": {"agree": 2, "disagree": 0}, "on_each_pair's_order": {"agree": 0, "disagree": 0, "too_close_to_tell": 1}}, "r²SCAN against r²SCAN+rVV10": {"on_each_member's_sign": {"agree": 2, "disagree": 0}, "on_each_pair's_order": {"agree": 0, "disagree": 0, "too_close_to_tell": 1}, "mean_difference": 0.08, "mean_absolute_difference_as_percent_of_the_mean_size": 4.3, "mean_absolute_difference_in_changes_between_members_as_percent_of_their_mean_size": null}, "PBEsol against r²SCAN+rVV10": {"on_each_member's_sign": {"agree": 2, "disagree": 0}, "on_each_pair's_order": {"agree": 0, "disagree": 0, "too_close_to_tell": 1}, "mean_difference": 0.14, "mean_absolute_difference_as_percent_of_the_mean_size": 7.5, "mean_absolute_difference_in_changes_between_members_as_percent_of_their_mean_size": null}, "LDA against r²SCAN+rVV10": {"on_each_member's_sign": {"agree": 2, "disagree": 0}, "on_each_pair's_order": {"agree": 0, "disagree": 0, "too_close_to_tell": 1}, "mean_difference": -0.04, "mean_absolute_difference_as_percent_of_the_mean_size": 2.1, "mean_absolute_difference_in_changes_between_members_as_percent_of_their_mean_size": null}, "HSE06 against r²SCAN+rVV10": {"on_each_member's_sign": {"agree": 2, "disagree": 0}, "on_each_pair's_order": {"agree": 0, "disagree": 0, "too_close_to_tell": 1}, "mean_difference": 0.1, "mean_absolute_difference_as_percent_of_the_mean_size": 5.3, "mean_absolute_difference_in_changes_between_members_as_percent_of_their_mean_size": null}}}, {"quantity": "the polar phase's d33 with its plane clamped, in pm/V", "methods_and_checks": ["DFT, for one domain at 0 K, from structures that the learned potential PET-MAD proposed. Each functional has its own relaxations. Signs are for an axis along the polarisation, as counted from the fluorite structure. This quantity wasn't checked against measurements in HfO2 or ZrO2."], "members": [{"member": "Nb", "r²SCAN+rVV10": -5.0, "r²SCAN": -4.8, "PBEsol": -4.78, "LDA": -5.11, "HSE06": -4.68}, {"member": "Ta", "r²SCAN+rVV10": -4.98, "r²SCAN": -4.86, "PBEsol": -4.76, "LDA": -5.07, "HSE06": -4.65}, {"member": "V", "note": "No value in r²SCAN+rVV10. It relaxed to a structure nearer to the tetragonal phase."}], "agreement": {"margin": 0.05, "all methods": {"on_each_member's_sign": {"agree": 2, "disagree": 0}, "on_each_pair's_order": {"agree": 0, "disagree": 0, "too_close_to_tell": 1}}, "r²SCAN against r²SCAN+rVV10": {"on_each_member's_sign": {"agree": 2, "disagree": 0}, "on_each_pair's_order": {"agree": 0, "disagree": 0, "too_close_to_tell": 1}, "mean_difference": 0.16, "mean_absolute_difference_as_percent_of_the_mean_size": 3.2, "mean_absolute_difference_in_changes_between_members_as_percent_of_their_mean_size": null}, "PBEsol against r²SCAN+rVV10": {"on_each_member's_sign": {"agree": 2, "disagree": 0}, "on_each_pair's_order": {"agree": 0, "disagree": 0, "too_close_to_tell": 1}, "mean_difference": 0.22, "mean_absolute_difference_as_percent_of_the_mean_size": 4.4, "mean_absolute_difference_in_changes_between_members_as_percent_of_their_mean_size": null}, "LDA against r²SCAN+rVV10": {"on_each_member's_sign": {"agree": 2, "disagree": 0}, "on_each_pair's_order": {"agree": 0, "disagree": 0, "too_close_to_tell": 1}, "mean_difference": -0.1, "mean_absolute_difference_as_percent_of_the_mean_size": 2.0, "mean_absolute_difference_in_changes_between_members_as_percent_of_their_mean_size": null}, "HSE06 against r²SCAN+rVV10": {"on_each_member's_sign": {"agree": 2, "disagree": 0}, "on_each_pair's_order": {"agree": 0, "disagree": 0, "too_close_to_tell": 1}, "mean_difference": 0.325, "mean_absolute_difference_as_percent_of_the_mean_size": 6.5, "mean_absolute_difference_in_changes_between_members_as_percent_of_their_mean_size": null}}}, {"quantity": "the tetragonal phase's mean static permittivity", "methods_and_checks": ["DFT, for one domain at 0 K, from structures that the learned potential PET-MAD proposed. Each functional has its own relaxations. Against measurements, the static permittivity of stress-free cells in r²SCAN+rVV10 had errors of −31 to +145% (8 values) in HfO2 and its alloys and −11 to +27% (6 values) in ZrO2 and its alloys."], "members": [{"member": "Nb", "note": "In r²SCAN and HSE06 the tetragonal cell has distorted with the cell's own period, and only 71 to 79% of the Hf and Zr that could have eight bonds keep them. That can halve its permittivity. The other methods are in a less distorted form. In r²SCAN+rVV10 the tetragonal cell would deform if it were wholly free, so its permittivity is only that of a held cell. The other methods weren't tested for that.", "PBEsol": 63.8, "LDA": 44.9, "HSE06": 45.5}, {"member": "Ta", "note": "In r²SCAN and HSE06 the tetragonal cell has distorted with the cell's own period, and only 71 to 75% of the Hf and Zr that could have eight bonds keep them. That can halve its permittivity. The other methods are in a less distorted form. In r²SCAN+rVV10 the tetragonal cell would deform if it were wholly free, so its permittivity is only that of a held cell. The other methods weren't tested for that.", "PBEsol": 55.1, "LDA": 45.5, "HSE06": 52.6}, {"member": "V", "note": "In every method the tetragonal cell has distorted with the cell's own period, and only 54 to 61% of the Hf and Zr that could have eight bonds keep them. That can halve its permittivity.", "r²SCAN+rVV10": 33.0, "r²SCAN": 34.1, "PBEsol": 35.9, "LDA": 32.9, "HSE06": 33.2}]}, {"quantity": "the monoclinic phase's mean static permittivity", "methods_and_checks": ["DFT, for one domain at 0 K, from structures that the learned potential PET-MAD proposed. Each functional has its own relaxations. Against measurements, the static permittivity of stress-free cells in r²SCAN+rVV10 had errors of −31 to +145% (8 values) in HfO2 and its alloys and −11 to +27% (6 values) in ZrO2 and its alloys."], "members": [{"member": "Nb", "r²SCAN+rVV10": 20.7, "r²SCAN": 21.0, "PBEsol": 21.6, "LDA": 20.5, "HSE06": 20.3}, {"member": "Ta", "r²SCAN+rVV10": 20.2, "r²SCAN": 20.5, "PBEsol": 21.1, "LDA": 20.1, "HSE06": 19.8}, {"member": "V", "r²SCAN+rVV10": 21.9, "r²SCAN": 22.2, "PBEsol": 23.2, "LDA": 22.5, "HSE06": 21.4}], "agreement": {"margin": 0.2, "all methods": {"on_each_member's_sign": {"agree": 3, "disagree": 0}, "on_each_pair's_order": {"agree": 3, "disagree": 0}}, "r²SCAN against r²SCAN+rVV10": {"on_each_member's_sign": {"agree": 3, "disagree": 0}, "on_each_pair's_order": {"agree": 3, "disagree": 0}, "mean_difference": 0.3, "mean_absolute_difference_as_percent_of_the_mean_size": 1.4, "mean_absolute_difference_in_changes_between_members_as_percent_of_their_mean_size": 0.0}, "PBEsol against r²SCAN+rVV10": {"on_each_member's_sign": {"agree": 3, "disagree": 0}, "on_each_pair's_order": {"agree": 3, "disagree": 0}, "mean_difference": 1.03, "mean_absolute_difference_as_percent_of_the_mean_size": 4.9, "mean_absolute_difference_in_changes_between_members_as_percent_of_their_mean_size": 23.5}, "LDA against r²SCAN+rVV10": {"on_each_member's_sign": {"agree": 3, "disagree": 0}, "on_each_pair's_order": {"agree": 3, "disagree": 0}, "mean_difference": 0.1, "mean_absolute_difference_as_percent_of_the_mean_size": 1.4, "mean_absolute_difference_in_changes_between_members_as_percent_of_their_mean_size": 47.1}, "HSE06 against r²SCAN+rVV10": {"on_each_member's_sign": {"agree": 3, "disagree": 0}, "on_each_pair's_order": {"agree": 3, "disagree": 0}, "mean_difference": -0.433, "mean_absolute_difference_as_percent_of_the_mean_size": 2.1, "mean_absolute_difference_in_changes_between_members_as_percent_of_their_mean_size": 5.9}}}]}